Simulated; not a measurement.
{"formula": "Nb2CAs", "space_group": "P6_3/mmc", "property": "sound speeds, the Debye temperature, and rough estimates of the thermal conductivity", "method": {"name": "Christoffel's equation for sound, starting from the crystal as relaxed in optB88-vdW", "program": "VASP 6.6.1", "run_in": "optB88-vdW", "by_quantity": ["Debye temperature, longitudinal speed of sound, transverse speed of sound: optB88-vdW, from the elastic constants"], "in_general": "The elastic constants, from strained cells in the ground state's own method, give the speeds and the Debye temperature. Cahill's model gives the conductivity of a glass, and Slack's formula a rough one for the crystal, with no scattering calculated and the anharmonicity guessed from Poisson's ratio. In our test on 51 measured crystals, with r²SCAN's elastic constants, Slack's was typically off by a factor of 2.6, either way. The ground state's own program gives the stresses. Our own scripts fit the elastic constants to them, and apply the published formulas."}, "values": {"longitudinal_sound_speed_of_a_polycrystal_in_km/s": 6.85, "shear_sound_speed_of_a_polycrystal_in_km/s": 3.93, "Debye_mean_of_the_sound_speeds_in_km/s": 4.34, "highest_sound_speed_in_any_direction_in_km/s": 7.23, "lowest_sound_speed_in_any_direction_in_km/s": 3.39, "acoustic_impedance_of_a_polycrystal_in_MRayl": 53.4, "Debye_temperature_from_the_elastic_constants_in_K": 530, "least_lattice_thermal_conductivity_at_300_K_by_Cahill's_model_in_W/(m_K)": 1.14, "lattice_thermal_conductivity_at_300_K_by_Slack's_formula_in_W/(m_K)": null}, "structure": {"cell": {"a": 3.347, "c": 11.965}, "sites": [["Nb", "4f", "1/3", "2/3", 0.5942], ["C", "2a", 0, 0, 0], ["As", "2c", "1/3", "2/3", 0.25]], "relaxed_in": "optB88-vdW", "starting_structure": "a calculated one from the Materials Project"}, "notes_on_the_results": {"notes": ["Sound, from the elastic constants by VASP's optB88-vdW: in a polycrystal 6.85 km/s lengthwise and 3.93 in shear, from a bulk modulus of 205 GPa, a shear modulus of 121 GPa and a density of 7.80 g/cm³. Its acoustic impedance is 53.4 MRayl.", "The three waves' speeds in km/s are 6.49, 4.56 and 3.71 along a; 6.62, 4.56 and 4.56 along c. Over all directions they range from 3.39 to 7.23.", "Debye temperature: 530 K, from a mean speed of 4.34 km/s, which is over the single crystal's directions and weights the slowest waves most.", "Cahill's model gives 1.14 W/(m K) at 300 K for the conductivity that its lattice would have as a glass, which is roughly the least that it could have.", "In optB88-vdW it is a metal, whose electrons carry and scatter heat, so Slack's estimate is left out."]}, "run_times": {"this_calculation": ["The learned potential PET-OMat, finite-difference Hessian to precondition DFT's relaxation, 4 runs (8 atoms): 11 s each on 4 vCPUs (AMD EPYC), summing to 44 s.", "VASP, optB88-vdW relaxation in a fixed cell for the elastic constants, 4 runs (8 atoms, 2,400 k-points): from 2.5 min (2 steps) to 33 min (3 steps) on 16 vCPUs, summing to 66 min.", "Together these used 18 vCPU-hours."]}}